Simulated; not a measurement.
{"formula": "AlWO4", "space_group": "C2/m", "property": "point defect", "of": {"defect": "Al vacancy"}, "method": {"name": "HSE06 supercell at one k-point, with the atoms held where r²SCAN left them after a search in PBEsol, and corrected for its size", "program": "VASP 6.6.1, with our DFT code for the band gap and the permittivities, and pydefect 0.10.1 for the correction", "known_error": "This sort of defect wasn't checked systematically, but donors' levels deeper than 0.1 eV were 0.3 eV from measured ones on average, and anion vacancies' 0.5 eV."}, "notes": ["Charges from +3 to −1 were calculated, in a supercell of 96 atoms whose images lie 10.8 Å apart. There, at one mean-value k-point, away from Γ, VASP relaxed 15 defect structures with PBEsol, and then, with r²SCAN, the best at each charge that the defect held. A relaxation stops, often at its first step in the second functional, once it is predicted to gain under 4 meV more in the first or 8 meV in the second, and that gain is counted. One that runs out of steps may have up to 50 meV left. The size correction (after Kumagai and Oba) uses a static permittivity of 9 to 31 by axis.", "The remaining notes are on the crystal's structure and ground state.", "The gap in r²SCAN is typically 20 to 30% too narrow, by our tests."], "caution": "Some of these results are doubtful; see the notes after them.", "values": {"host_band_gap_eV": 2.34, "stable_charges": null, "transition_levels": [{"charges": "+3/+1", "above_valence_band_eV": null, "below_conduction_band_eV": null}, {"charges": "+1/-1", "above_valence_band_eV": null, "below_conduction_band_eV": null}]}, "structure": {"cell": {"a": 9.112, "b": 5.72, "c": 4.56, "beta": 92.32}, "sites": [["Al", "4i", 0.2395, 0, 0.511], ["W", "4g", 0, 0.2721, 0], ["O", "4i", 0.0978, 0, 0.8001], ["O", "4i", 0.3851, 0, 0.2226], ["O", "8j", 0.1503, 0.2539, 0.3021]], "relaxed_in": "r²SCAN", "starting_structure": "a measured one from the Crystallography Open Database"}, "ground_state": {"method": "r²SCAN", "program": "our DFT code", "energy_above_hull_meV_per_atom": 0, "magnetic_order": "none"}, "notes_on_the_results": {"notes": ["VASP then ran HSE06 on four of the defect's structures and on the perfect cell, with the atoms held. Those are the states that were stable in r²SCAN or might become so, and the hybrid hasn't tested any other charge. The valence-band top is the perfect cell's highest level, moved by r²SCAN's step from its k-point to the true top, and the gap of 2.3 eV is HSE06's by our DFT code. These values leave out spin–orbit coupling, which narrows the ground state's gap by 0.02 eV.", "The study in r²SCAN has these doubts. At a charge of +3, but for the move of the valence-band top to HSE06's, holes are bound hardly more deeply than in the perfect crystal, if at all, and may lie on the host. So that charge isn't counted. At a charge of +1, but for the move of the valence-band top to HSE06's, holes are bound hardly more deeply than in the perfect crystal, if at all, and may lie on the host. So that charge isn't counted. At a charge of −1, but for the move of the conduction-band bottom to HSE06's, electrons are bound hardly more deeply than in the perfect crystal, if at all, and may lie on the host. So that charge isn't counted. The hybrid ran only on its structures, so a level beside a charge of +3, +1 and −1 isn't settled here either.", "As the Fermi level rises through the gap, the defect's charge seems to go from +3 to +1, then −1. (+3/+1) isn't settled, and came out 1.24 eV above the valence-band top and 1.10 eV below the conduction-band bottom. It takes more than one electron at once (negative U), and there the charge +2 lies 0.33 eV higher. (+1/−1) isn't settled: at a charge of 0, its electron might trap itself in so polar a crystal, and no distortion that would trap it was calculated. Whatever that state's energy, the charges +1 and −1 cross 1.47 eV above the valence-band top and 0.87 eV below the conduction-band bottom, so the donor level is at least that deep. The charge of −1 may not be stable at all, since the state at a charge of 0 may lie lower.", "Counting from the valence-band top, the study from r²SCAN's energies, in the same gap, has (+3/+1) at 1.33 eV; (+1/−1) unsettled at 1.60 eV. Not all of that study's levels are settled.", "At a charge of +1, its 6 nearest O (at first 1.88 to 1.91 Å away) move about 0.2 Å outwards. At a charge of −1, its 6 nearest O (at first 1.88 to 1.91 Å away) move by up to 0.2 Å outwards. At a charge of +3, its 6 nearest O (at first 1.88 to 1.91 Å away) move by up to 0.2 Å outwards.", "At a charge of +3, HSE06 leaves a force of 0.8 eV/Å, net of any in the perfect cell, on an atom, so that state might gain up to some tenths of an eV by relaxing."]}, "run_times": {"this_property": ["Our DFT code, r²SCAN single point (12 atoms, 80 k-points): 4 s on 4 vCPUs (AMD EPYC).", "Our DFT code, HSE06 single point with band energies (12 atoms, 126 k-points, bands at 4 k-points): 43 s on 16 vCPUs (AMD EPYC).", "Our DFT code, r²SCAN single point with band energies (12 atoms, 189 k-points, bands at 4 k-points): 7 s on 4 vCPUs (AMD EPYC).", "Our DFT code, r²SCAN DFPT Γ-point phonons, permittivity and Born charges with their ground state (12 atoms, 192 k-points, 256-point k-mesh for the field's response in a reduced basis): 5.9 min on 16 vCPUs (AMD EPYC).", "pydefect, finite-size charge corrections, 20 runs: 2 to 4 s each on 4 vCPUs, summing to 47 s.", "Its runs, timed or not, include those on the perfect crystal, and the semilocal search for the defect's structures."]}}